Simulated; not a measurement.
{"formula": "BaRuO3", "space_group": "R-3m", "property": "relaxed structure and ground state", "method": {"name": "BEEF-vdW", "program": "VASP 6.6.1", "in_general": "The crystal is relaxed with density functional theory in VASP, a plane-wave PAW code, using BEEF-vdW, a nonlocal van der Waals functional that was trained on molecules, solids and surfaces, with spin. DFT starts from a learned potential's guess (PET-MAD or PET-OMat) where that lies near the starting structure, and from the starting structure too where the guess goes far. A few collinear magnetic orders are tried wherever a moment survives, and the relaxation keeps the starting symmetry unless such an order lowers it. All this is at 0 K, for perfectly ordered crystals, without zero-point energy, spin–orbit coupling or a Hubbard U. VASP gives the energies, forces and stresses, and our own optimiser moves the atoms and the cell, with the stress corrected for the finite cutoff.", "caveats": ["The ground state's runs didn't search the filling of the open d or f shell, so a state of lower energy, perhaps with a gap, may have been missed."]}, "values": {"volume_Å3_per_atom": 14.36, "density_g_per_cm3": 6.63, "formation_energy_eV_per_atom": -1.842, "band_gap_eV": 0.1, "least_direct_gap_eV": 0.24, "magnetic_order": "antiferromagnetic", "net_spin_moment_μB_per_formula_unit": 0.0, "largest_atomic_spin_moment_μB": 0.79}, "structure": {"cell": {"a": 5.824, "c": 21.992}, "sites": [["Ba", "3a", 0, 0, 0], ["Ba", "6c", 0, 0, 0.2206], ["Ru", "3b", 0, 0, 0.5], ["Ru", "6c", 0, 0, 0.3837], ["O", "9e", 0.5, 0, 0], ["O", "18h", 0.1552, 0.8448, 0.5591]], "relaxed_in": "BEEF-vdW", "starting_structure": "a calculated one from the Materials Project", "before_relaxation": {"space_group": "R-3m", "cell": {"a": 5.795, "c": 21.589}, "sites": [["Ba", "3a", 0, 0, 0], ["Ba", "6c", 0, 0, 0.2179], ["Ru", "3b", 0, 0, 0.5], ["Ru", "6c", 0, 0, 0.3831], ["O", "9e", 0.5, 0, 0], ["O", "18h", 0.156, 0.844, 0.5585]]}}, "notes_on_the_results": {"notes": ["Relaxed BaRuO₃: space group R-3m, 15 atoms in the primitive cell, 14.36 Å³ per atom, 6.63 g/cm³", "Neighbours: Ba1 has 12 O (6 at 2.91 and 6 at 2.97 Å) [BaO₁₂ cuboctahedron]. Ba2 has 12 O (6 at 2.92, 3 at 2.99 and 3 at 3.07 Å) [BaO₁₂ anticuboctahedron]. Ru1 has 6 O at 2.04 Å and 2 Ru at 2.56 Å [RuO₆ octahedron, angles 84 to 96°]. Ru2 has 6 O at 2.01 Å and 1 Ru at 2.56 Å [RuO₆ octahedron, angles 85 to 93°]. O1 has 2 Ru at 2.01 Å (180° apart) and 4 Ba (2 at 2.91 and 2 at 2.99 Å). O2 has 2 Ru at 2.01 and 2.04 Å (79° apart) and 4 Ba (2 at 2.92, 1 at 2.97 and 1 at 3.07 Å). The shortest Ba–Ru distance is 3.54 Å.", "Formation energy: −1.842 eV per atom, from bcc Ba (space group Im-3m), hcp Ru (space group P6_3/mmc) and O₂ molecules.", "Magnetism: antiferromagnetic, with no net moment. Spins are opposed in all of the Ru2–Ru2 pairs at 4.03 Å and in all at 5.12 Å. The spins form alternating (001) layers, 2.2 to 5.1 Å apart. The pairs that O bridges at over 140° are Ru–O–Ru at 4.03 Å (180°), all opposed. The moments within atomic spheres, whose radii are about 0.4 of each atom's shortest bond and so grow with it, are Ru1 0.04; Ru2 0.74 and −0.79; O2 ±0.08 μB.", "This is the lowest state found from 16 collinear starts. On the structure relaxed from parallel spins, rougher runs with fewer k-points give the states these energies in meV per magnetic atom, by the share of pairs that are opposed: half of Ru1–Ru2 at 2.55 Å and all of Ru2–Ru2 at 4.02 Å, −4.8; half of Ru1–Ru2 at 2.55 Å and 2/3 of Ru2–Ru2 at 4.02 Å, −0.1; all of Ru1–Ru2 at 2.55 Å and none of Ru2–Ru2 at 4.02 Å, 0. The order that ends lowest has all of Ru2–Ru2 at 4.02 Å opposed. With each relaxed and with the full k-points, this state lies 13.6 meV per magnetic atom below the state that parallel spins led to. Some spins of a parallel start turned over by themselves, so there is no relaxed parallel state to compare with. The list leaves out further states, from +6.4 up. The atoms that count as magnetic here are 2/3 of the Ru.", "Band gap (BEEF-vdW): 0.10 eV, indirect, from Γ to the zone-boundary point k = (0.5, 0, 0.5). The least direct gap is 0.24 eV, at a point near k = (0.33, 0.02, 0.05). Here k is in the reciprocal axes of the conventional cell."]}, "run_times": {"this_calculation": ["VASP, BEEF-vdW single point, 23 runs: from 58 s (15 atoms, 108 k-points, light settings) to 7.7 min (30 atoms, 64 k-points, spin-polarised, light settings) on 32 vCPUs, summing to 85 min.", "The learned potential PET-OMat, finite-difference Hessian to precondition DFT's relaxation, 6 runs: from 9 s to 15 s (both of those: 30 atoms) on 4 vCPUs (Intel Xeon), summing to 73 s.", "VASP, BEEF-vdW relaxation, 6 runs (spin-polarised): from 8.5 min (15 atoms, 108 k-points, 4 steps) to 59 min (30 atoms, 50 k-points, 4 steps) on 32 vCPUs, summing to 2.7 h.", "VASP, BEEF-vdW single point with band energies (15 atoms, 256 k-points, bands at 150 k-points, spin-polarised): 12 min on 32 vCPUs (AMD EPYC).", "Together these used 137 vCPU-hours."]}}